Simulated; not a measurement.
{"formula": "Y4C2P", "space_group": "Cmcm", "property": "a calculation that gave no result", "of": {"calculation": "magnetocrystalline anisotropy", "settings": {"functional": "r2SCAN", "self-consistent": false}}, "method": {"name": "magnetocrystalline anisotropy, for the crystal as relaxed in r²SCAN", "program": "dft"}, "notes": ["The remaining notes are on the crystal's structure and ground state.", "r²SCAN can give a metal moments that are too large, or that the real one lacks, and can choose the wrong order."], "caution": "The crystal's structure or ground state is in some doubt; see the notes after the results.", "structure": {"cell": {"a": 3.741, "b": 12.077, "c": 12.362}, "sites": [["Y", "4a", 0, 0, 0], ["Y", "4c", 0, 0.4395, 0.25], ["Y", "8f", 0, 0.2657, 0.6097], ["C", "8f", 0, 0.3648, 0.0601], ["P", "4c", 0, 0.1109, 0.25]], "relaxed_in": "r²SCAN", "starting_structure": "a calculated one from the Alexandria database"}, "ground_state": {"method": "r²SCAN", "program": "dft", "energy_above_hull_meV_per_atom": 0, "magnetic_order": "ferromagnetic", "kind_of_order_is_decided_in_this_method": false}, "notes_on_the_results": {"notes": ["The anisotropy is not settled, since the spins' response to spin–orbit coupling could not be solved.", "The remaining notes are on the crystal's structure and ground state.", "The magnetic order is undecided, since a rougher run with opposed spins, which are slight within the atomic spheres, ended near or below parallel spins and wasn't followed up."]}, "run_times": {"this_calculation": ["r²SCAN single point with force-theorem magnetic anisotropy, stopped by an error (14 atoms, 180 k-points, spin-polarised): 58 s on 16 vCPUs (AMD EPYC)."]}}